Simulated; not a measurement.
{"material": "amorphous In₆₂Mg₁₆Zn₁₄Sn₈ oxide", "family": "amorphous oxide semiconductors", "design": {"base": "In", "second": "Mg", "second_percent": 16, "third": "Sn", "third_percent": 8, "fourth": "Zn", "fourth_percent": 14}, "nominal_atomic_percent": {"In": 25.94, "Mg": 6.69, "O": 58.16, "Sn": 3.35, "Zn": 5.86}, "method": "One cell of this glass, which learned potentials quenched from the melt and DFT then relaxed. One cell's values scatter about the glass's. Springs kept the hot anions from pairing. So fast a quench leaves more disorder than a real glass has, and the composition may really crystallise or unmix. VASP then calculated the cells in r²SCAN+rVV10 at one k-point, without spin. A cell counts as relaxed if no force is over 0.15 eV/Å. A learned potential proposes how the ions follow a strain or a field, and directions in which it slides are pinned. That can leave one cell's modulus a fifth too high. The moduli are Voigt's averages, an upper bound. Neighbours are counted within 1.32 times the cation's usual distance to its three nearest anions, and their means are over the cations. The mean bond length averages each kind of bond's median. The formation energy is from the elements' crystals and molecules, whose runs had their own cutoff and k-meshes, with no correction. The electrons' responses are plain r²SCAN's. ε∞ is from our DFT code, by perturbation theory on a 3×3×3 mesh, with the cells as VASP had relaxed them. The ions' part of κ is VASP's, with Born charges from a finite field at one k-point. The spectrum is VASP's, of independent electrons on a 3×3×3 mesh, with the empty bands raised by HSE06's shift. Tauc's line is fitted where α is 30,000 to 200,000 per cm, and no gap is given where it ends well below the cells' lowest transitions. The index is at 633 nm, from our DFT code's ε∞, with that spectrum's dispersion.", "check_against_measurements": {"summary": "Against measurements on dense films and bulk glasses of oxides and oxynitrides, this method's mean error, and its root-mean-square error in a change, were: density 1% low and 5% (45 cases); Young's modulus 18% low and 21% (29 cases); index 1% high and 3% (34 cases); dielectric constant κ 3% low and 37% (76 cases); Tauc gap 13% low and 23% (31 cases, and 1 with no value). Over amorphous materials of all sorts, they were 1% high and 2% for 50 bond lengths, and 1% high and 13% for 53 coordination numbers. No formation energy or thermal conductivity was compared. Those cases had ε∞ from VASP's finite field at one k-point, so the index and κ with our DFT code's ε∞ haven't been compared with measurements.", "properties": {"density": {"bar": "met", "least_change_taken_as_resolved": "12%"}, "Young's modulus": {"bar": "missed, with an error in a change of 21% (23% among films), against a bar of 11% and 64% for predicting no change", "least_change_taken_as_resolved": "26%"}, "refractive index": {"bar": "missed, with an error in a change of 4.1% among films, against a bar of 3.5% and 19% for predicting no change", "least_change_taken_as_resolved": "7%"}, "dielectric constant κ": {"bar": "missed, with an error in a change of 37% (45% among films), against a bar of 15% and 90% for predicting no change", "least_change_taken_as_resolved": "57%"}, "mean bond length": {"bar": "missed, with an error in a change of 2.7% among films, against a bar of 2% and 22% for predicting no change", "least_change_taken_as_resolved": "4%"}, "mean coordination number": {"bar": "missed, with an error in a change of 13% (15% among films), against a bar of 10% and 69% for predicting no change", "least_change_taken_as_resolved": "17%"}}}, "atoms_in_the_cell": {"In": 26, "Mg": 7, "O": 58, "Sn": 3, "Zn": 6}, "density_g_per_cm3": 6.396, "youngs_modulus_gpa": 105.575, "mean_coordination": 5.524, "mean_bond_length_angstrom": 2.125, "formation_energy_ev_per_atom": -1.911, "static_dielectric_constant": 17.827, "refractive_index": 2.145, "bulk_modulus_gpa": 101.517, "shear_modulus_gpa": 39.79, "electronic_dielectric_constant": 4.345, "hse06_gap_between_levels_at_gamma_ev": 2.305, "failures": [], "structure_from_the_learned_potential": {"cubic_cell_side_angstrom": 10.807, "positions_angstrom": {"In": [[10.357, 10.562, 10.166], [9.157, 4.556, 10.761], [7.938, 9.719, 1.72], [5.706, 4.933, 10.746], [2.02, 1.404, 7.754], [7.095, 2.329, 1.953], [1.2, 4.431, 6.324], [4.91, 9.654, 2.231], [2.776, 10.181, 5.304], [1.334, 5.58, 9.304], [5.193, 10.538, 7.641], [0.192, 9.92, 3.149], [4.765, 8.068, 10.019], [9.648, 2.651, 7.972], [10.62, 7.472, 1.217], [6.639, 4.75, 5.274], [10.002, 10.127, 6.563], [1.258, 7.078, 4.647], [10.573, 1.939, 1.89], [9.358, 4.642, 3.546], [6.59, 3.033, 7.984], [2.097, 8.482, 7.998], [6.668, 7.695, 7.515], [6.245, 6.754, 2.551], [8.647, 7.994, 4.636], [8.082, 1.252, 4.778]], "Mg": [[4.703, 1.93, 5.394], [1.099, 4.606, 1.791], [0.302, 1.847, 4.758], [2.668, 10.302, 10.541], [9.292, 5.706, 7.336], [3.588, 4.655, 4.055], [4.462, 7.313, 5.207]], "O": [[7.372, 5.664, 0.995], [0.174, 3.359, 3.465], [6.342, 0.993, 5.933], [10.715, 8.764, 5.014], [9.265, 8.452, 10.8], [8.272, 9.964, 5.371], [8.52, 7.397, 6.717], [9.058, 6.148, 9.375], [2.435, 4.099, 8.199], [1.3, 8.146, 2.693], [0.561, 0.123, 1.214], [1.663, 0.536, 3.864], [5.573, 3.001, 0.799], [8.47, 0.358, 0.275], [3.957, 2.797, 3.808], [2.923, 1.395, 9.666], [5.074, 4.049, 9.031], [10.641, 5.649, 5.196], [6.196, 6.685, 9.414], [9.791, 0.832, 3.537], [9.41, 8.603, 2.645], [9.682, 1.485, 6.228], [4.601, 6.263, 1.059], [8.218, 3.108, 9.396], [6.029, 1.207, 8.954], [4.144, 7.956, 3.28], [1.563, 6.464, 0.471], [0.252, 1.529, 9.087], [1.114, 9.282, 9.766], [5.137, 3.575, 6.412], [5.51, 6.218, 6.612], [0.486, 4.101, 10.648], [1.893, 2.633, 1.555], [10.641, 4.424, 7.863], [10.112, 5.566, 1.81], [0.531, 7.073, 8.0], [3.714, 9.558, 8.874], [4.01, 0.521, 1.161], [8.939, 3.106, 1.463], [5.376, 8.917, 6.208], [7.991, 4.153, 6.784], [3.48, 8.775, 0.738], [1.287, 10.33, 6.935], [2.68, 8.171, 5.79], [9.224, 9.896, 8.463], [3.32, 6.687, 8.718], [2.238, 5.659, 3.066], [6.296, 8.635, 0.906], [6.421, 9.275, 8.861], [6.902, 0.454, 2.811], [3.694, 0.76, 6.618], [5.247, 5.618, 3.99], [1.545, 2.461, 6.052], [7.932, 6.075, 4.039], [4.278, 0.027, 3.918], [6.794, 8.597, 3.512], [7.615, 3.193, 3.928], [2.944, 5.463, 5.774]], "Sn": [[3.118, 1.457, 2.684], [2.946, 7.151, 1.837], [4.087, 5.092, 7.553]], "Zn": [[9.874, 7.987, 8.897], [6.269, 9.994, 4.87], [4.705, 1.804, 10.355], [7.518, 10.72, 9.48], [1.583, 2.582, 10.33], [7.735, 7.208, 10.519]]}}, "structure_relaxed_by_dft": {"cubic_cell_side_angstrom": 10.785, "positions_angstrom": {"In": [[10.316, 10.554, 10.149], [9.106, 4.52, 10.742], [7.912, 9.696, 1.728], [5.69, 4.896, 10.673], [2.034, 1.426, 7.73], [7.045, 2.331, 1.982], [1.181, 4.409, 6.285], [4.878, 9.62, 2.226], [2.832, 10.165, 5.305], [1.281, 5.546, 9.27], [5.182, 10.523, 7.661], [0.213, 9.886, 3.138], [4.747, 8.024, 9.99], [9.607, 2.639, 7.971], [10.572, 7.428, 1.214], [6.614, 4.78, 5.264], [9.979, 10.1, 6.556], [1.268, 7.057, 4.651], [10.55, 1.935, 1.886], [9.341, 4.625, 3.559], [6.545, 2.916, 7.852], [2.099, 8.449, 7.956], [6.656, 7.697, 7.48], [6.257, 6.709, 2.508], [8.625, 7.983, 4.623], [8.079, 1.278, 4.808]], "Mg": [[4.728, 1.938, 5.379], [1.097, 4.592, 1.783], [0.337, 1.815, 4.746], [2.618, 10.259, 10.516], [9.275, 5.705, 7.312], [3.591, 4.648, 4.066], [4.461, 7.321, 5.172]], "O": [[7.357, 5.626, 0.957], [0.185, 3.338, 3.468], [6.427, 1.219, 6.145], [10.685, 8.753, 5.011], [9.222, 8.456, 0.016], [8.2, 9.968, 5.368], [8.502, 7.391, 6.688], [9.124, 6.144, 9.381], [2.414, 4.073, 8.18], [1.278, 8.106, 2.674], [0.581, 0.123, 1.194], [1.719, 0.51, 3.836], [5.509, 3.011, 0.846], [8.448, 0.372, 0.308], [4.02, 2.808, 3.775], [2.904, 1.364, 9.656], [5.076, 3.993, 8.964], [10.596, 5.642, 5.171], [6.197, 6.643, 9.373], [9.795, 0.815, 3.541], [9.387, 8.587, 2.651], [9.707, 1.481, 6.218], [4.597, 6.247, 1.035], [8.147, 3.102, 9.353], [5.998, 1.176, 9.006], [4.065, 7.983, 3.284], [1.546, 6.413, 0.461], [0.249, 1.515, 9.061], [1.051, 9.201, 9.73], [5.059, 3.631, 6.337], [5.477, 6.246, 6.589], [0.447, 4.063, 10.63], [1.912, 2.647, 1.549], [10.609, 4.402, 7.828], [10.078, 5.533, 1.817], [0.542, 7.034, 7.911], [3.686, 9.531, 8.855], [4.0, 0.501, 1.177], [8.896, 3.075, 1.47], [5.36, 8.956, 6.177], [7.961, 4.162, 6.758], [3.451, 8.746, 0.722], [1.299, 10.326, 6.909], [2.686, 8.159, 5.784], [9.187, 9.887, 8.449], [3.32, 6.662, 8.71], [2.239, 5.635, 3.057], [6.273, 8.615, 0.893], [6.401, 9.234, 8.854], [6.899, 0.454, 2.867], [3.723, 0.785, 6.615], [5.218, 5.659, 3.976], [1.612, 2.456, 5.992], [7.909, 6.068, 4.009], [4.378, 0.059, 3.974], [6.761, 8.545, 3.485], [7.584, 3.199, 3.931], [2.9, 5.483, 5.756]], "Sn": [[3.136, 1.487, 2.671], [2.93, 7.121, 1.819], [4.068, 5.085, 7.532]], "Zn": [[9.938, 7.995, 8.915], [6.24, 9.984, 4.79], [4.681, 1.804, 10.35], [7.487, 10.691, 9.491], [1.57, 2.564, 10.313], [7.728, 7.202, 10.454]]}}, "run_times": ["r²SCAN response to a field in our DFT code, 4 runs (100 to 101 atoms): 26 to 30 s each on one H100."]}